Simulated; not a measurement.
{"series": "A molecule breaks one of a surface atom's bonds (the proton's relay: none; the surface: amorphous SiO₂ with 4.1 Si–CH₃ per nm²; the site: 1; the bond: to CH₃; the atom's end groups: (CH₃); the atom's bonds to the solid: 3)", "what_changes": "the etchant", "about": "These values are gathered from the members' own records, and the series may have further members that aren't given here. A pair of members is compared in the methods that have both. The methods disagree on it if two put it in opposite orders, each by more than any stated margin, and it's otherwise too close to tell if one is within that margin. Signs are counted likewise. A percentage is null where the mean size is within the margin. Agreement between methods doesn't show that they're right.", "quantities": [{"quantity": "the barrier from the lowest earlier minimum on the surface to the saddle, in eV", "methods_and_checks": ["Plane-wave PAW DFT on slabs in VASP 6.6.1, with no zero-point terms. A learned potential proposed the structures, r²SCAN+rVV10 converged them, and any other method is a single point on those. Where 17 saddles from the same search were set against experiments, mostly for small molecules on silicon and metals, r²SCAN+rVV10's energy from the gas was off by 0.38 eV on average (70% of their mean size), and too low in 16. Against seven measured activation energies of eliminations from silanes, halodisilanes and germanes in the gas, r²SCAN+rVV10 with zero-point terms was off by 0.18 eV on average (8%), and missed our mark on the changes between like reactions (0.28 eV off, or about 100% of their mean size). On those molecules ωB97M-V (7%) and CCSD(T) (5%) met our marks. The highest step of one atom's removal didn't predict the measured activation energies of eight whole etches of Si and SiO₂, and missed our mark. Three of those, all by halogens or their atoms, had a stage for which no path to a stable product was found, and the other five were off by 0.8 eV on average (about 80%). These checks, and any counts of repeated searches, are from calculations in our DFT code, another code. The quickest 26 of 28 steps that were searched afresh in both codes had the same sort of outcome, though in one a search found only a part of the path. Their r²SCAN+rVV10 barriers and other energies differed by a mean 0.018 eV (under 2%), and by at most 0.05 eV but for two reaction energies (0.13 and 0.28 eV), whose searches probably found different products. The other 2 weren't compared. RPBE has no dispersion term, so can put a state that dispersion binds, as it does a large adsorbed molecule, far too high. The methods' agreement is therefore also counted without it. A value “on a cluster” is a hybrid's on the slab, corrected to the named method on a cluster that is cut from it, and so isn't independent of that hybrid's."], "members": [{"member": "HCl", "note": "Its own record lists a doubt. Its layer is crowded, and the value includes that strain or its relief.", "r²SCAN+rVV10": 1.89, "CCSD(T) on a cluster": 2.23, "HSE06-D3(BJ)": 2.0, "rev-vdW-DF2": 1.88, "RPBE": 2.05, "ωB97M-V on a cluster": 2.12}, {"member": "H₂O", "note": "Its own record lists a doubt. Its layer is crowded, and the value includes that strain or its relief.", "r²SCAN+rVV10": 2.04, "CCSD(T) on a cluster": 2.34, "HSE06-D3(BJ)": 2.17, "rev-vdW-DF2": 2.0, "RPBE": 2.16, "ωB97M-V on a cluster": 2.24}], "agreement": {"margin": 0.03, "all methods but CCSD(T) on a cluster and RPBE and ωB97M-V on a cluster": {"on_each_member's_sign": {"agree": 2, "disagree": 0}, "on_each_pair's_order": {"agree": 1, "disagree": 0}}, "all methods": {"on_each_member's_sign": {"agree": 2, "disagree": 0}, "on_each_pair's_order": {"agree": 1, "disagree": 0}}, "HSE06-D3(BJ) against r²SCAN+rVV10": {"on_each_member's_sign": {"agree": 2, "disagree": 0}, "on_each_pair's_order": {"agree": 1, "disagree": 0}, "mean_difference": 0.12, "mean_absolute_difference_as_percent_of_the_mean_size": 6.1, "mean_absolute_difference_in_changes_between_members_as_percent_of_their_mean_size": 13.3}, "rev-vdW-DF2 against r²SCAN+rVV10": {"on_each_member's_sign": {"agree": 2, "disagree": 0}, "on_each_pair's_order": {"agree": 1, "disagree": 0}, "mean_difference": -0.025, "mean_absolute_difference_as_percent_of_the_mean_size": 1.3, "mean_absolute_difference_in_changes_between_members_as_percent_of_their_mean_size": 20.0}, "CCSD(T) on a cluster against r²SCAN+rVV10": {"on_each_member's_sign": {"agree": 2, "disagree": 0}, "on_each_pair's_order": {"agree": 1, "disagree": 0}, "mean_difference": 0.32, "mean_absolute_difference_as_percent_of_the_mean_size": 16.3, "mean_absolute_difference_in_changes_between_members_as_percent_of_their_mean_size": 26.7}, "RPBE against r²SCAN+rVV10": {"on_each_member's_sign": {"agree": 2, "disagree": 0}, "on_each_pair's_order": {"agree": 1, "disagree": 0}, "mean_difference": 0.14, "mean_absolute_difference_as_percent_of_the_mean_size": 7.1, "mean_absolute_difference_in_changes_between_members_as_percent_of_their_mean_size": 26.7}, "ωB97M-V on a cluster against r²SCAN+rVV10": {"on_each_member's_sign": {"agree": 2, "disagree": 0}, "on_each_pair's_order": {"agree": 1, "disagree": 0}, "mean_difference": 0.215, "mean_absolute_difference_as_percent_of_the_mean_size": 10.9, "mean_absolute_difference_in_changes_between_members_as_percent_of_their_mean_size": 20.0}}}, {"quantity": "the largest rise on the whole way from the reactants to the products, any desorption included, in eV", "methods_and_checks": ["Plane-wave PAW DFT on slabs in VASP 6.6.1, with no zero-point terms. A learned potential proposed the structures, r²SCAN+rVV10 converged them, and any other method is a single point on those. Where 17 saddles from the same search were set against experiments, mostly for small molecules on silicon and metals, r²SCAN+rVV10's energy from the gas was off by 0.38 eV on average (70% of their mean size), and too low in 16. Against seven measured activation energies of eliminations from silanes, halodisilanes and germanes in the gas, r²SCAN+rVV10 with zero-point terms was off by 0.18 eV on average (8%), and missed our mark on the changes between like reactions (0.28 eV off, or about 100% of their mean size). On those molecules ωB97M-V (7%) and CCSD(T) (5%) met our marks. The highest step of one atom's removal didn't predict the measured activation energies of eight whole etches of Si and SiO₂, and missed our mark. Three of those, all by halogens or their atoms, had a stage for which no path to a stable product was found, and the other five were off by 0.8 eV on average (about 80%). These checks, and any counts of repeated searches, are from calculations in our DFT code, another code. The quickest 26 of 28 steps that were searched afresh in both codes had the same sort of outcome, though in one a search found only a part of the path. Their r²SCAN+rVV10 barriers and other energies differed by a mean 0.018 eV (under 2%), and by at most 0.05 eV but for two reaction energies (0.13 and 0.28 eV), whose searches probably found different products. The other 2 weren't compared. RPBE has no dispersion term, so can put a state that dispersion binds, as it does a large adsorbed molecule, far too high. The methods' agreement is therefore also counted without it. A value “on a cluster” is a hybrid's on the slab, corrected to the named method on a cluster that is cut from it, and so isn't independent of that hybrid's."], "members": [{"member": "HCl", "note": "Its own record lists a doubt. Its layer is crowded, and the value includes that strain or its relief.", "r²SCAN+rVV10": 1.89, "CCSD(T) on a cluster": 2.23, "HSE06-D3(BJ)": 2.0, "rev-vdW-DF2": 1.88, "RPBE": 2.05, "ωB97M-V on a cluster": 2.12}, {"member": "H₂O", "note": "Its own record lists a doubt. Its layer is crowded, and the value includes that strain or its relief.", "r²SCAN+rVV10": 2.04, "CCSD(T) on a cluster": 2.34, "HSE06-D3(BJ)": 2.17, "rev-vdW-DF2": 2.0, "RPBE": 2.16, "ωB97M-V on a cluster": 2.24}], "agreement": {"margin": 0.03, "all methods but CCSD(T) on a cluster and RPBE and ωB97M-V on a cluster": {"on_each_member's_sign": {"agree": 2, "disagree": 0}, "on_each_pair's_order": {"agree": 1, "disagree": 0}}, "all methods": {"on_each_member's_sign": {"agree": 2, "disagree": 0}, "on_each_pair's_order": {"agree": 1, "disagree": 0}}, "HSE06-D3(BJ) against r²SCAN+rVV10": {"on_each_member's_sign": {"agree": 2, "disagree": 0}, "on_each_pair's_order": {"agree": 1, "disagree": 0}, "mean_difference": 0.12, "mean_absolute_difference_as_percent_of_the_mean_size": 6.1, "mean_absolute_difference_in_changes_between_members_as_percent_of_their_mean_size": 13.3}, "rev-vdW-DF2 against r²SCAN+rVV10": {"on_each_member's_sign": {"agree": 2, "disagree": 0}, "on_each_pair's_order": {"agree": 1, "disagree": 0}, "mean_difference": -0.025, "mean_absolute_difference_as_percent_of_the_mean_size": 1.3, "mean_absolute_difference_in_changes_between_members_as_percent_of_their_mean_size": 20.0}, "CCSD(T) on a cluster against r²SCAN+rVV10": {"on_each_member's_sign": {"agree": 2, "disagree": 0}, "on_each_pair's_order": {"agree": 1, "disagree": 0}, "mean_difference": 0.32, "mean_absolute_difference_as_percent_of_the_mean_size": 16.3, "mean_absolute_difference_in_changes_between_members_as_percent_of_their_mean_size": 26.7}, "RPBE against r²SCAN+rVV10": {"on_each_member's_sign": {"agree": 2, "disagree": 0}, "on_each_pair's_order": {"agree": 1, "disagree": 0}, "mean_difference": 0.14, "mean_absolute_difference_as_percent_of_the_mean_size": 7.1, "mean_absolute_difference_in_changes_between_members_as_percent_of_their_mean_size": 26.7}, "ωB97M-V on a cluster against r²SCAN+rVV10": {"on_each_member's_sign": {"agree": 2, "disagree": 0}, "on_each_pair's_order": {"agree": 1, "disagree": 0}, "mean_difference": 0.215, "mean_absolute_difference_as_percent_of_the_mean_size": 10.9, "mean_absolute_difference_in_changes_between_members_as_percent_of_their_mean_size": 20.0}}}, {"quantity": "the saddle's energy from the gas, in eV", "methods_and_checks": ["Plane-wave PAW DFT on slabs in VASP 6.6.1, with no zero-point terms. A learned potential proposed the structures, r²SCAN+rVV10 converged them, and any other method is a single point on those. Where 17 saddles from the same search were set against experiments, mostly for small molecules on silicon and metals, r²SCAN+rVV10's energy from the gas was off by 0.38 eV on average (70% of their mean size), and too low in 16. Against seven measured activation energies of eliminations from silanes, halodisilanes and germanes in the gas, r²SCAN+rVV10 with zero-point terms was off by 0.18 eV on average (8%), and missed our mark on the changes between like reactions (0.28 eV off, or about 100% of their mean size). On those molecules ωB97M-V (7%) and CCSD(T) (5%) met our marks. The highest step of one atom's removal didn't predict the measured activation energies of eight whole etches of Si and SiO₂, and missed our mark. Three of those, all by halogens or their atoms, had a stage for which no path to a stable product was found, and the other five were off by 0.8 eV on average (about 80%). These checks, and any counts of repeated searches, are from calculations in our DFT code, another code. The quickest 26 of 28 steps that were searched afresh in both codes had the same sort of outcome, though in one a search found only a part of the path. Their r²SCAN+rVV10 barriers and other energies differed by a mean 0.018 eV (under 2%), and by at most 0.05 eV but for two reaction energies (0.13 and 0.28 eV), whose searches probably found different products. The other 2 weren't compared. RPBE has no dispersion term, so can put a state that dispersion binds, as it does a large adsorbed molecule, far too high. The methods' agreement is therefore also counted without it. A value “on a cluster” is a hybrid's on the slab, corrected to the named method on a cluster that is cut from it, and so isn't independent of that hybrid's."], "members": [{"member": "HCl", "note": "Its own record lists a doubt. Its layer is crowded, and the value includes that strain or its relief.", "r²SCAN+rVV10": 1.57, "CCSD(T) on a cluster": 1.93, "HSE06-D3(BJ)": 1.67, "rev-vdW-DF2": 1.56, "RPBE": 2.02, "ωB97M-V on a cluster": 1.82}, {"member": "H₂O", "note": "Its own record lists a doubt. Its layer is crowded, and the value includes that strain or its relief.", "r²SCAN+rVV10": 1.67, "CCSD(T) on a cluster": 2.01, "HSE06-D3(BJ)": 1.82, "rev-vdW-DF2": 1.66, "RPBE": 2.11, "ωB97M-V on a cluster": 1.89}], "agreement": {"margin": 0.03, "all methods but CCSD(T) on a cluster and RPBE and ωB97M-V on a cluster": {"on_each_member's_sign": {"agree": 2, "disagree": 0}, "on_each_pair's_order": {"agree": 1, "disagree": 0}}, "all methods": {"on_each_member's_sign": {"agree": 2, "disagree": 0}, "on_each_pair's_order": {"agree": 1, "disagree": 0}}, "HSE06-D3(BJ) against r²SCAN+rVV10": {"on_each_member's_sign": {"agree": 2, "disagree": 0}, "on_each_pair's_order": {"agree": 1, "disagree": 0}, "mean_difference": 0.125, "mean_absolute_difference_as_percent_of_the_mean_size": 7.7, "mean_absolute_difference_in_changes_between_members_as_percent_of_their_mean_size": 50.0}, "rev-vdW-DF2 against r²SCAN+rVV10": {"on_each_member's_sign": {"agree": 2, "disagree": 0}, "on_each_pair's_order": {"agree": 1, "disagree": 0}, "mean_difference": -0.01, "mean_absolute_difference_as_percent_of_the_mean_size": 0.6, "mean_absolute_difference_in_changes_between_members_as_percent_of_their_mean_size": 0.0}, "CCSD(T) on a cluster against r²SCAN+rVV10": {"on_each_member's_sign": {"agree": 2, "disagree": 0}, "on_each_pair's_order": {"agree": 1, "disagree": 0}, "mean_difference": 0.35, "mean_absolute_difference_as_percent_of_the_mean_size": 21.6, "mean_absolute_difference_in_changes_between_members_as_percent_of_their_mean_size": 20.0}, "RPBE against r²SCAN+rVV10": {"on_each_member's_sign": {"agree": 2, "disagree": 0}, "on_each_pair's_order": {"agree": 1, "disagree": 0}, "mean_difference": 0.445, "mean_absolute_difference_as_percent_of_the_mean_size": 27.5, "mean_absolute_difference_in_changes_between_members_as_percent_of_their_mean_size": 10.0}, "ωB97M-V on a cluster against r²SCAN+rVV10": {"on_each_member's_sign": {"agree": 2, "disagree": 0}, "on_each_pair's_order": {"agree": 1, "disagree": 0}, "mean_difference": 0.235, "mean_absolute_difference_as_percent_of_the_mean_size": 14.5, "mean_absolute_difference_in_changes_between_members_as_percent_of_their_mean_size": 30.0}}}, {"quantity": "the adsorption energy, in eV", "methods_and_checks": ["Plane-wave PAW DFT on slabs in VASP 6.6.1, with no zero-point terms. A learned potential proposed the structures, r²SCAN+rVV10 converged them, and any other method is a single point on those. Where 17 saddles from the same search were set against experiments, mostly for small molecules on silicon and metals, r²SCAN+rVV10's energy from the gas was off by 0.38 eV on average (70% of their mean size), and too low in 16. Against seven measured activation energies of eliminations from silanes, halodisilanes and germanes in the gas, r²SCAN+rVV10 with zero-point terms was off by 0.18 eV on average (8%), and missed our mark on the changes between like reactions (0.28 eV off, or about 100% of their mean size). On those molecules ωB97M-V (7%) and CCSD(T) (5%) met our marks. The highest step of one atom's removal didn't predict the measured activation energies of eight whole etches of Si and SiO₂, and missed our mark. Three of those, all by halogens or their atoms, had a stage for which no path to a stable product was found, and the other five were off by 0.8 eV on average (about 80%). These checks, and any counts of repeated searches, are from calculations in our DFT code, another code. The quickest 26 of 28 steps that were searched afresh in both codes had the same sort of outcome, though in one a search found only a part of the path. Their r²SCAN+rVV10 barriers and other energies differed by a mean 0.018 eV (under 2%), and by at most 0.05 eV but for two reaction energies (0.13 and 0.28 eV), whose searches probably found different products. The other 2 weren't compared. RPBE has no dispersion term, so can put a state that dispersion binds, as it does a large adsorbed molecule, far too high. The methods' agreement is therefore also counted without it. A value “on a cluster” is a hybrid's on the slab, corrected to the named method on a cluster that is cut from it, and so isn't independent of that hybrid's."], "members": [{"member": "HCl", "note": "Its own record lists a doubt. Its layer is crowded, and the value includes that strain or its relief.", "r²SCAN+rVV10": -0.32, "CCSD(T) on a cluster": -0.29, "HSE06-D3(BJ)": -0.33, "rev-vdW-DF2": -0.31, "RPBE": -0.04, "ωB97M-V on a cluster": -0.31}, {"member": "H₂O", "note": "Its own record lists a doubt. Its layer is crowded, and the value includes that strain or its relief.", "r²SCAN+rVV10": -0.38, "CCSD(T) on a cluster": -0.33, "HSE06-D3(BJ)": -0.35, "rev-vdW-DF2": -0.33, "RPBE": -0.05, "ωB97M-V on a cluster": -0.34}], "agreement": {"margin": 0.03, "all methods but CCSD(T) on a cluster and RPBE and ωB97M-V on a cluster": {"on_each_member's_sign": {"agree": 2, "disagree": 0}, "on_each_pair's_order": {"agree": 0, "disagree": 0, "too_close_to_tell": 1}}, "all methods": {"on_each_member's_sign": {"agree": 2, "disagree": 0}, "on_each_pair's_order": {"agree": 0, "disagree": 0, "too_close_to_tell": 1}}, "HSE06-D3(BJ) against r²SCAN+rVV10": {"on_each_member's_sign": {"agree": 2, "disagree": 0}, "on_each_pair's_order": {"agree": 0, "disagree": 0, "too_close_to_tell": 1}, "mean_difference": 0.01, "mean_absolute_difference_as_percent_of_the_mean_size": 5.7, "mean_absolute_difference_in_changes_between_members_as_percent_of_their_mean_size": 66.7}, "rev-vdW-DF2 against r²SCAN+rVV10": {"on_each_member's_sign": {"agree": 2, "disagree": 0}, "on_each_pair's_order": {"agree": 0, "disagree": 0, "too_close_to_tell": 1}, "mean_difference": 0.03, "mean_absolute_difference_as_percent_of_the_mean_size": 8.6, "mean_absolute_difference_in_changes_between_members_as_percent_of_their_mean_size": 66.7}, "CCSD(T) on a cluster against r²SCAN+rVV10": {"on_each_member's_sign": {"agree": 2, "disagree": 0}, "on_each_pair's_order": {"agree": 1, "disagree": 0}, "mean_difference": 0.04, "mean_absolute_difference_as_percent_of_the_mean_size": 11.4, "mean_absolute_difference_in_changes_between_members_as_percent_of_their_mean_size": 33.3}, "RPBE against r²SCAN+rVV10": {"on_each_member's_sign": {"agree": 2, "disagree": 0}, "on_each_pair's_order": {"agree": 0, "disagree": 0, "too_close_to_tell": 1}, "mean_difference": 0.305, "mean_absolute_difference_as_percent_of_the_mean_size": 87.1, "mean_absolute_difference_in_changes_between_members_as_percent_of_their_mean_size": 83.3}, "ωB97M-V on a cluster against r²SCAN+rVV10": {"on_each_member's_sign": {"agree": 2, "disagree": 0}, "on_each_pair's_order": {"agree": 0, "disagree": 0, "too_close_to_tell": 1}, "mean_difference": 0.025, "mean_absolute_difference_as_percent_of_the_mean_size": 7.1, "mean_absolute_difference_in_changes_between_members_as_percent_of_their_mean_size": 50.0}}}, {"quantity": "the reaction energy, in eV", "methods_and_checks": ["Plane-wave PAW DFT on slabs in VASP 6.6.1, with no zero-point terms. A learned potential proposed the structures, r²SCAN+rVV10 converged them, and any other method is a single point on those. Where 17 saddles from the same search were set against experiments, mostly for small molecules on silicon and metals, r²SCAN+rVV10's energy from the gas was off by 0.38 eV on average (70% of their mean size), and too low in 16. Against seven measured activation energies of eliminations from silanes, halodisilanes and germanes in the gas, r²SCAN+rVV10 with zero-point terms was off by 0.18 eV on average (8%), and missed our mark on the changes between like reactions (0.28 eV off, or about 100% of their mean size). On those molecules ωB97M-V (7%) and CCSD(T) (5%) met our marks. The highest step of one atom's removal didn't predict the measured activation energies of eight whole etches of Si and SiO₂, and missed our mark. Three of those, all by halogens or their atoms, had a stage for which no path to a stable product was found, and the other five were off by 0.8 eV on average (about 80%). These checks, and any counts of repeated searches, are from calculations in our DFT code, another code. The quickest 26 of 28 steps that were searched afresh in both codes had the same sort of outcome, though in one a search found only a part of the path. Their r²SCAN+rVV10 barriers and other energies differed by a mean 0.018 eV (under 2%), and by at most 0.05 eV but for two reaction energies (0.13 and 0.28 eV), whose searches probably found different products. The other 2 weren't compared. RPBE has no dispersion term, so can put a state that dispersion binds, as it does a large adsorbed molecule, far too high. The methods' agreement is therefore also counted without it. A value “on a cluster” is a hybrid's on the slab, corrected to the named method on a cluster that is cut from it, and so isn't independent of that hybrid's."], "members": [{"member": "HCl", "note": "Its own record lists a doubt. Its layer is crowded, and the value includes that strain or its relief.", "r²SCAN+rVV10": -1.05, "CCSD(T) on a cluster": -1.02, "HSE06-D3(BJ)": -1.02, "rev-vdW-DF2": -0.99, "RPBE": -1.0, "ωB97M-V on a cluster": -1.02}, {"member": "H₂O", "note": "Its own record lists a doubt. Its layer is crowded, and the value includes that strain or its relief.", "r²SCAN+rVV10": -1.24, "CCSD(T) on a cluster": -1.21, "HSE06-D3(BJ)": -1.13, "rev-vdW-DF2": -1.13, "RPBE": -1.17, "ωB97M-V on a cluster": -1.18}], "agreement": {"margin": 0.03, "all methods but CCSD(T) on a cluster and RPBE and ωB97M-V on a cluster": {"on_each_member's_sign": {"agree": 2, "disagree": 0}, "on_each_pair's_order": {"agree": 1, "disagree": 0}}, "all methods": {"on_each_member's_sign": {"agree": 2, "disagree": 0}, "on_each_pair's_order": {"agree": 1, "disagree": 0}}, "HSE06-D3(BJ) against r²SCAN+rVV10": {"on_each_member's_sign": {"agree": 2, "disagree": 0}, "on_each_pair's_order": {"agree": 1, "disagree": 0}, "mean_difference": 0.07, "mean_absolute_difference_as_percent_of_the_mean_size": 6.1, "mean_absolute_difference_in_changes_between_members_as_percent_of_their_mean_size": 42.1}, "rev-vdW-DF2 against r²SCAN+rVV10": {"on_each_member's_sign": {"agree": 2, "disagree": 0}, "on_each_pair's_order": {"agree": 1, "disagree": 0}, "mean_difference": 0.085, "mean_absolute_difference_as_percent_of_the_mean_size": 7.4, "mean_absolute_difference_in_changes_between_members_as_percent_of_their_mean_size": 26.3}, "CCSD(T) on a cluster against r²SCAN+rVV10": {"on_each_member's_sign": {"agree": 2, "disagree": 0}, "on_each_pair's_order": {"agree": 1, "disagree": 0}, "mean_difference": 0.03, "mean_absolute_difference_as_percent_of_the_mean_size": 2.6, "mean_absolute_difference_in_changes_between_members_as_percent_of_their_mean_size": 0.0}, "RPBE against r²SCAN+rVV10": {"on_each_member's_sign": {"agree": 2, "disagree": 0}, "on_each_pair's_order": {"agree": 1, "disagree": 0}, "mean_difference": 0.06, "mean_absolute_difference_as_percent_of_the_mean_size": 5.2, "mean_absolute_difference_in_changes_between_members_as_percent_of_their_mean_size": 10.5}, "ωB97M-V on a cluster against r²SCAN+rVV10": {"on_each_member's_sign": {"agree": 2, "disagree": 0}, "on_each_pair's_order": {"agree": 1, "disagree": 0}, "mean_difference": 0.045, "mean_absolute_difference_as_percent_of_the_mean_size": 3.9, "mean_absolute_difference_in_changes_between_members_as_percent_of_their_mean_size": 15.8}}}]}